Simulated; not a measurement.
{"formula": "Ac2NiMnO6", "space_group": "C2/m", "property": "magnetic ground state among collinear orders", "method": {"name": "r²SCAN+U (U = 2.4 eV on Ni and 1.7 eV on Mn)", "program": "dft", "known_error": "On oxides and halides with a U in our tests, it told rightly whether a magnet has a net moment or is an antiferromagnet in 158 of 184, missed measured ordered moments by 0.3 μB on average, and gave an order to 10 of 11 that really have none."}, "notes": ["The moments are spins alone, and a site's is that within a sphere whose radius is about 0.4 of its atom's shortest bond.", "The values with spin–orbit coupling rest on a further run, with no atom moved and the spins started along c. All the others leave it out.", "In our tests on oxides, the gap in r²SCAN with a U missed measured ones by 0.5 eV on average, and was about as often too wide as too narrow."], "caution": "Some of these results are doubtful; see the notes after them.", "values": {"magnetic_order": "ferromagnetic", "kind_of_order_is_decided_in_this_method": true, "net_moment_μB_per_formula_unit": 5.0, "magnetisation_T": 0.48, "site_moments_μB": {"Ni": 1.64, "Mn": 2.75}, "with_spin_orbit": {"sizes_of_spin_moments_μB": {"Ni": 1.63, "Mn": 2.75}, "net_spin_moment_μB_per_formula_unit": 5.0}, "without_it_on_the_same_k_points": {"sizes_of_spin_moments_μB": {"Ni": 1.64, "Mn": 2.76}, "net_spin_moment_μB_per_formula_unit": 5.0}, "list_of_orders": [{"order": "parallel spins", "energy_meV_per_magnetic_atom": 0}, {"order": "spins opposed in 1/6 of the Mn–Ni pairs at 3.93 Å and 3/10 of the Ni–Ni pairs at 5.56 Å", "energy_meV_per_magnetic_atom": 18.8}, {"order": "spins opposed in 1/3 of the Mn–Ni pairs at 3.93 Å and 4/5 of the Ni–Ni pairs at 5.56 Å", "energy_meV_per_magnetic_atom": 45}, {"order": "Mn opposed to Ni (spins opposed in all of the Mn–Ni pairs at 3.93 Å and none of the Ni–Ni pairs at 5.56 Å)", "energy_meV_per_magnetic_atom": 143}]}, "structure": {"cell": {"a": 9.626, "b": 5.552, "c": 5.577, "beta": 125.38}, "sites": [["Ni", "2a", 0, 0, 0], ["Mn", "2d", 0, 0.5, 0.5], ["Ac", "4i", 0.25, 0, 0.7496], ["O", "4i", 0.2578, 0, 0.2272], ["O", "8j", 0.0156, 0.2574, 0.2738]], "relaxed_in": "r²SCAN+U (U = 2.4 eV on Ni and 1.7 eV on Mn)", "starting_structure": "a calculated one from the Alexandria database"}, "ground_state": {"method": "r²SCAN+U", "program": "dft", "energy_above_hull_meV_per_atom": 0}, "notes_on_the_results": {"notes": ["By their coarse meshes of k-points, the list's energies can be several meV off.", "The pairs that O bridges at over 140° are Mn–O–Ni at 3.93 Å (170 to 173°).", "This is the lowest state found from 11 collinear starts. The list's distances and energies, per Ni or Mn atom, are from rougher runs with fewer k-points, on the structure relaxed from parallel spins. With the two compared states relaxed and with the full k-points, the best other state of short period (spins opposed in 1/3 of the Mn–Ni pairs at 3.93 Å and 4/5 of Ni–Ni at 5.56 Å) lies 42 meV per Ni or Mn atom higher. An order that turns over less often, as with two layers up and two down, or unevenly, as with one spin in four, lies closer to parallel spins, at +17.7 meV per Ni or Mn atom with the full k-points, but isn't counted as the best other state. The list leaves out further states, from +47 up."]}}